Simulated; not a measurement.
{"series": "the passivants of one O vacancy (at O177, a vacancy of O) in a stack of amorphous Al₂O₃ on bixbyite In₂O₃(001), by the passivant", "what_changes": "the passivant", "about": "These values are gathered from the members' own records, and the series may have further members that aren't given here. A pair of members is compared in the methods that have both. The methods disagree on it if two put it in opposite orders, each by more than any stated margin, and it's otherwise too close to tell if one is within that margin. Signs are counted likewise. A percentage is null where the mean size is within the margin. Agreement between methods doesn't show that they're right.", "quantities": [{"quantity": "the binding energy against the free atoms or radicals, in eV, with the Fermi level at mid-gap in bixbyite In₂O₃", "methods_and_checks": ["Plane-wave PAW DFT, with waves that fade out about a cutoff of 510 eV and end at 561, the one k-point (¼, ¼, ¼) and 0.01 eV of Gaussian smearing. The meta-GGA r²SCAN and the screened hybrid HSE06 each relaxed all the atoms, at a fixed lattice. The learned potential PET-MAD proposed the forms. Each defect is in its lowest held charge, and a group such as OH is whole unless a note says otherwise. A layer's band edges are calculated apart, in the same functional on a k-mesh, and lined up by the potential at its inner atoms. They are the bulk material's, and lack a thin layer's confinement, though a monolayer's are those of the lone sheet. A crystal's have r²SCAN's shift from spin–orbit coupling, which nothing else has, and a glass's lie in the tails of its bands. Against 10 measured activation energies of H₂'s reaction with dangling bonds and of the H's loss, with zero-point terms, HSE06 was 0.35 eV off on average (16% of their size). That missed our marks, but beat predicting no change between like cases. The others' mean misses were: HISS 0.36 eV (17%), r²SCAN 0.39 eV (18%). At the Si and Ge of a channel, its barriers counted from H₂ in the gas were on average 0.33 eV too low (21%), and its energies to free an H atom 0.48 eV too high (18%). Some of the measured barriers count from H₂ dissolved in the oxide, which could move that first error by 0.1 eV (6%) either way. Those are all in Si, SiGe, SiC or SiO₂, and no other material's, passivant's or step's energy was checked. r²SCAN's anharmonic X–H stretches were on average 2.6% from 12 measured ones, some of them on free surfaces. That failed our check, as it did no better between like cases than predicting no change. Against 10 measured levels of dangling bonds at Si and SiC under SiO₂, HSE06 was 0.58 eV off on average (28% of the gap). That failed our check, as it did no better between like cases than predicting no change. On Si its +1/0 levels were on average 0.31 eV too low (28%), and its 0/−1 levels 0.13 eV too high (12%). On SiC those of a C adatom over a second-layer C, which may not be the measured centre, were 2.01 eV too high (62%). Against 46 measured levels of main-group defects in bulk crystals, placed in the middle of such stacks' channels, HSE06 gave a value for 43, and was 0.13 eV off on average (7% of the gap). That missed our marks, but beat predicting no change between like cases. Against 24 measured levels of transition metals placed likewise, HSE06 was 0.18 eV off on average (13% of the gap). That passed our check. Against 9 measured levels in insulators, which are less surely assigned, HSE06 gave a value for 7, and was 0.54 eV off on average (8% of the insulator's calculated gap), mostly too low. That missed our marks, but beat predicting no change between like cases. Against 36 measured valence offsets at insulators, HSE06 was 0.73 eV off on average (36% of their size), mostly too low. That missed our marks, but beat predicting no change between like cases. HSE06's isotropic hyperfine couplings were a median of 22% from 9 measured ones. That missed our marks, but beat predicting no change between like cases. On amorphous Al₂O₃ on bixbyite In₂O₃(001): The disorder of so small a cell leaves a built-in field of about 0.5 V/nm in the film, in HSE06, which shifts its levels with depth."], "members": [{"member": "F", "note": "At mid-gap HSE06 has the charge +2 when bare, and +1 with the passivant. Bare: In HSE06's charge 0 every held start rebonded, so that the defect left the site at which it was made, or spread into the glass. A level to a charge that stayed includes that rearrangement, which needn't be undone when the carrier returns. Bare: In r²SCAN charge +1 lies 0.66 eV lower, by its relaxation alone, once the defect has moved to a site nearby, which isn't counted here. Bare: In HSE06 these atoms have left their sites in the clean stack, by up to 2.0 Å: in charge +2, Al154. The energies and levels of such a charge include that rearrangement.", "HSE06": 4.52, "HISS": 4.47, "r²SCAN": 5.32}, {"member": "H", "note": "At mid-gap HSE06 has the charge +2 when bare, and +3 with the passivant. In HSE06's charge +3 the passivant has left the vacancy's neighbours, and bonds only to O211. That charge's energies and levels are those of the open vacancy with the passivant beside it. In HSE06's charge +1 the passivant has left the vacancy's neighbours, and bonds only to O112. The vacancy has itself moved or spread, so that charge's energies and levels include a rearrangement, which the bare defect's may lack. Bare: In HSE06's charge 0 every held start rebonded, so that the defect left the site at which it was made, or spread into the glass. A level to a charge that stayed includes that rearrangement, which needn't be undone when the carrier returns. Bare: In r²SCAN charge +1 lies 0.66 eV lower, by its relaxation alone, once the defect has moved to a site nearby, which isn't counted here. Bare: In HSE06 these atoms have left their sites in the clean stack, by up to 2.0 Å: in charge +2, Al154. The energies and levels of such a charge include that rearrangement. With the passivant: In HSE06 these atoms have left their sites in the clean stack, by up to 2.0 Å: in charge +3, Al154. The energies and levels of such a charge include that rearrangement.", "HSE06": 4.1, "HISS": 4.17, "r²SCAN": 3.75}], "agreement": {"margin": 0.05, "all methods": {"on_each_member's_sign": {"agree": 2, "disagree": 0}, "on_each_pair's_order": {"agree": 1, "disagree": 0}}, "HISS against HSE06": {"on_each_member's_sign": {"agree": 2, "disagree": 0}, "on_each_pair's_order": {"agree": 1, "disagree": 0}, "mean_difference": 0.01, "mean_absolute_difference_as_percent_of_the_mean_size": 1.4, "mean_absolute_difference_in_changes_between_members_as_percent_of_their_mean_size": 28.6}, "r²SCAN against HSE06": {"on_each_member's_sign": {"agree": 2, "disagree": 0}, "on_each_pair's_order": {"agree": 1, "disagree": 0}, "mean_difference": 0.225, "mean_absolute_difference_as_percent_of_the_mean_size": 13.3, "mean_absolute_difference_in_changes_between_members_as_percent_of_their_mean_size": 273.8}}}, {"quantity": "the energy that passivation takes up, in eV, with atoms exchanged with their elements and the Fermi level at mid-gap in bixbyite In₂O₃", "methods_and_checks": ["Plane-wave PAW DFT, with waves that fade out about a cutoff of 510 eV and end at 561, the one k-point (¼, ¼, ¼) and 0.01 eV of Gaussian smearing. The meta-GGA r²SCAN and the screened hybrid HSE06 each relaxed all the atoms, at a fixed lattice. The learned potential PET-MAD proposed the forms. Each defect is in its lowest held charge, and a group such as OH is whole unless a note says otherwise. A layer's band edges are calculated apart, in the same functional on a k-mesh, and lined up by the potential at its inner atoms. They are the bulk material's, and lack a thin layer's confinement, though a monolayer's are those of the lone sheet. A crystal's have r²SCAN's shift from spin–orbit coupling, which nothing else has, and a glass's lie in the tails of its bands. Against 10 measured activation energies of H₂'s reaction with dangling bonds and of the H's loss, with zero-point terms, HSE06 was 0.35 eV off on average (16% of their size). That missed our marks, but beat predicting no change between like cases. The others' mean misses were: HISS 0.36 eV (17%), r²SCAN 0.39 eV (18%). At the Si and Ge of a channel, its barriers counted from H₂ in the gas were on average 0.33 eV too low (21%), and its energies to free an H atom 0.48 eV too high (18%). Some of the measured barriers count from H₂ dissolved in the oxide, which could move that first error by 0.1 eV (6%) either way. Those are all in Si, SiGe, SiC or SiO₂, and no other material's, passivant's or step's energy was checked. r²SCAN's anharmonic X–H stretches were on average 2.6% from 12 measured ones, some of them on free surfaces. That failed our check, as it did no better between like cases than predicting no change. Against 10 measured levels of dangling bonds at Si and SiC under SiO₂, HSE06 was 0.58 eV off on average (28% of the gap). That failed our check, as it did no better between like cases than predicting no change. On Si its +1/0 levels were on average 0.31 eV too low (28%), and its 0/−1 levels 0.13 eV too high (12%). On SiC those of a C adatom over a second-layer C, which may not be the measured centre, were 2.01 eV too high (62%). Against 46 measured levels of main-group defects in bulk crystals, placed in the middle of such stacks' channels, HSE06 gave a value for 43, and was 0.13 eV off on average (7% of the gap). That missed our marks, but beat predicting no change between like cases. Against 24 measured levels of transition metals placed likewise, HSE06 was 0.18 eV off on average (13% of the gap). That passed our check. Against 9 measured levels in insulators, which are less surely assigned, HSE06 gave a value for 7, and was 0.54 eV off on average (8% of the insulator's calculated gap), mostly too low. That missed our marks, but beat predicting no change between like cases. Against 36 measured valence offsets at insulators, HSE06 was 0.73 eV off on average (36% of their size), mostly too low. That missed our marks, but beat predicting no change between like cases. HSE06's isotropic hyperfine couplings were a median of 22% from 9 measured ones. That missed our marks, but beat predicting no change between like cases. On amorphous Al₂O₃ on bixbyite In₂O₃(001): The disorder of so small a cell leaves a built-in field of about 0.5 V/nm in the film, in HSE06, which shifts its levels with depth."], "members": [{"member": "F", "note": "At mid-gap HSE06 has the charge +2 when bare, and +1 with the passivant. Bare: In HSE06's charge 0 every held start rebonded, so that the defect left the site at which it was made, or spread into the glass. A level to a charge that stayed includes that rearrangement, which needn't be undone when the carrier returns. Bare: In r²SCAN charge +1 lies 0.66 eV lower, by its relaxation alone, once the defect has moved to a site nearby, which isn't counted here. Bare: In HSE06 these atoms have left their sites in the clean stack, by up to 2.0 Å: in charge +2, Al154. The energies and levels of such a charge include that rearrangement.", "HSE06": -3.74, "HISS": -3.82, "r²SCAN": -4.46}, {"member": "H", "note": "At mid-gap HSE06 has the charge +2 when bare, and +3 with the passivant. In HSE06's charge +3 the passivant has left the vacancy's neighbours, and bonds only to O211. That charge's energies and levels are those of the open vacancy with the passivant beside it. In HSE06's charge +1 the passivant has left the vacancy's neighbours, and bonds only to O112. The vacancy has itself moved or spread, so that charge's energies and levels include a rearrangement, which the bare defect's may lack. Bare: In HSE06's charge 0 every held start rebonded, so that the defect left the site at which it was made, or spread into the glass. A level to a charge that stayed includes that rearrangement, which needn't be undone when the carrier returns. Bare: In r²SCAN charge +1 lies 0.66 eV lower, by its relaxation alone, once the defect has moved to a site nearby, which isn't counted here. Bare: In HSE06 these atoms have left their sites in the clean stack, by up to 2.0 Å: in charge +2, Al154. The energies and levels of such a charge include that rearrangement. With the passivant: In HSE06 these atoms have left their sites in the clean stack, by up to 2.0 Å: in charge +3, Al154. The energies and levels of such a charge include that rearrangement.", "HSE06": -1.83, "HISS": -1.91, "r²SCAN": -1.42}], "agreement": {"margin": 0.05, "all methods": {"on_each_member's_sign": {"agree": 2, "disagree": 0}, "on_each_pair's_order": {"agree": 1, "disagree": 0}}, "HISS against HSE06": {"on_each_member's_sign": {"agree": 2, "disagree": 0}, "on_each_pair's_order": {"agree": 1, "disagree": 0}, "mean_difference": -0.08, "mean_absolute_difference_as_percent_of_the_mean_size": 2.9, "mean_absolute_difference_in_changes_between_members_as_percent_of_their_mean_size": 0.0}, "r²SCAN against HSE06": {"on_each_member's_sign": {"agree": 2, "disagree": 0}, "on_each_pair's_order": {"agree": 1, "disagree": 0}, "mean_difference": -0.155, "mean_absolute_difference_as_percent_of_the_mean_size": 20.3, "mean_absolute_difference_in_changes_between_members_as_percent_of_their_mean_size": 59.2}}}]}